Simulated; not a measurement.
{"title": "On fluorinated rutile SnO₂(110), with 9.3 F per nm², one Sn atom takes 1 HCOO in exchange for the surface's halide", "sort": "ligand exchange", "process": "A model of a step in thermal atomic layer etching. Materials and reagents are varied systematically, so this pair needn't be a known or workable etch.", "surface": "fluorinated rutile SnO₂(110), with 9.3 F per nm². The reacting atom is one of the top Sn atoms, chosen for its bonds to F. It starts with 5 O and 1 F as neighbours, of which 1 F is terminal.", "notation": "Each energy is that of its equation's right side less the left, so it's negative where energy is released. What isn't in square brackets is a gas.", "series": [{"series": "On fluorides and fluorinated surfaces, a metal atom takes 1 HCOO in exchange for the surface's halide", "what_changes": "the surface", "here": "fluorinated rutile SnO₂(110), with 9.3 F per nm²"}, {"series": "On fluorinated rutile SnO₂(110), with 9.3 F per nm², one Sn atom takes 1 of an anionic ligand in exchange for the surface's halide", "what_changes": "the ligand", "here": "HCOO"}, {"series": "On fluorinated rutile SnO₂(110), with 9.3 F per nm², one Sn atom takes one HCOO after another", "what_changes": "their number", "here": 1}], "method": {"slab": "The slab was cut from the bulk crystal, with 4 trilayers, of which the lowest 2 are held. Some of the top layer's O were each exchanged for two F, at places that were sought with the learned potential PET-MAD and ranked in r²SCAN+rVV10. Its back has the same ending, which is held too. For this record DFT relaxed all but the 78 held atoms of the slab's 156 (Sn₄₈O₈₄F₂₄), in a periodic cell of 11.71 by 11.71 Å at 70° (1.29 nm²) that is 35 Å high.", "dft": "Plane-wave PAW DFT in our DFT code, with a cutoff of 570 eV (around which the plane waves fade out), the Γ point alone, Gaussian smearing of 0.02 eV and a dipole correction. Each gas is one molecule in a box, at the same cutoff. Structures were converged on r²SCAN+rVV10's own forces, to 0.03 eV/Å unless a doubt says otherwise, by our optimiser, in which a learned potential only chooses the next point. Each energy is then a single point with a search for lower electronic states, magnetic ones included. The values in HSE06-D3(BJ), rev-vdW-DF2, RPBE and ωB97M-V are such single points on r²SCAN+rVV10's structures, and not those methods' own minima or saddles. RPBE has no dispersion term, so can put a state that dispersion binds, as it does a large adsorbed molecule, far too high.", "search": "Each changed surface was searched with the potential PET-MAD-S 1.6, learned from r²SCAN without spin, with D3(BJ) added, in 144 to 768 relaxations from random starts, short hot dynamics, ligands placed anew and hops of anions. Only forms in which every ligand is whole and bonded to the reacting atom, and no other metal atom has moved by over 1.6 Å, were counted. Those counts include a deeper search, from new starts and with more moves of anions, for the surface without its Sn atom and 4 F. The vacancy was also searched without the limit on moves, which gained 0.1 eV at most. Molecules' shapes and spins were searched with the learned potential OrbMol-v2. DFT relaxed the lowest one or few of each, and its own lowest is given. A lower form may exist."}, "known_errors": ["This sort missed our check against the temperatures at which chlorosilanes and TiCl₄ begin to etch fluoride powders, which tests only an order. Over 17 cases, the energy of an atom's whole removal from one flat face in r²SCAN+rVV10 put 28 of 38 like pairs (74%) in the measured order, where the mark was 75% and chance gives 50%. Those cases rest on seven slabs, and no other ligand or sort of surface was tested.", "A search with twice the effort and another seed led DFT to a form of one of the changed surfaces over 0.1 eV lower in 11 of 46 repeated cases (by up to 1.33 eV). Those repeats were made without any deeper search. On halides, slabs with 1.5 to 2.1 times the atoms changed 12 cases' energies by 0.076 eV on average (2.1% of their mean size), and by at most 0.22. VASP, on the same structures and where it found the same total moments, changed 26 cases' energies by 0.035 eV on average (1.3% of their mean size), and by at most 0.18. A finer k-mesh changed 24 cases' energies by 0.007 eV on average (0.2% of their mean size), and by at most 0.08.", "With two or more ligands on the atom, one search alone can miss a far lower form. ", "Molecules and crystals passed our check of the changes between like cases, against measured or tabulated enthalpies, which include the vibrations that these energies lack. r²SCAN+rVV10's mean errors, with their shares of the enthalpies' mean size, were 0.17 eV (5%) for 19 sublimations of halides, 0.10 eV (9%) for 13 gaseous dimers and adducts, 0.31 eV (33%) for 9 gas reactions that each exchange two to four F for Cl (half of it from InF₃ alone) and 0.33 eV (35%) for 4 reactions that form gaseous acetylacetonates. In the first two groups its values mostly lie above the enthalpies. On r²SCAN+rVV10's structures the four shares were 4, 8, 50 and 52% in HSE06-D3(BJ); 11, 10, 39 and 46% in rev-vdW-DF2; 43, 42, 41 and 53% in RPBE; 4, 5, 35 and 24% in ωB97M-V.", "Energies are electronic ones, extrapolated to no smearing, with no zero-point, thermal or entropy terms and no spin–orbit coupling. They hold for this slab and coverage, and the slab's size wasn't varied for this case.", "These are differences between minima. No barrier was calculated, nor any decomposition of the ligands, and each gas is the one written molecule, though some would condense or form larger ones."], "doubts": ["Binding on this face changes with the number of layers. On the bare slab, split water is bound about 0.1 eV (6%) more weakly than with five or six."], "values": [{"quantity": "energy to take up the last ligand from its acid", "definition": "[the starting surface] + HCOOH → [the surface with 1 HCOO on its Sn atom and 1 F fewer] + HF", "eV": {"r²SCAN+rVV10": 0.1, "HSE06-D3(BJ)": 0.16, "rev-vdW-DF2": 0.11, "RPBE": 0.57, "ωB97M-V": 0.08}, "agreement": "The 4 methods with dispersion agree on the sign, and span 0.08 eV. RPBE, without dispersion, has the same sign as r²SCAN+rVV10."}, {"quantity": "energy for the atom to leave with its ligands", "definition": "[the surface with 1 HCOO on its Sn atom and 1 F fewer] → [the surface without its Sn atom and 4 F] + SnF₃(HCOO)", "eV": {"r²SCAN+rVV10": 5.62, "HSE06-D3(BJ)": 5.4, "rev-vdW-DF2": 4.4, "RPBE": 2.08, "ωB97M-V": 5.73}, "agreement": "The 4 methods with dispersion agree on the sign, and span 1.33 eV, or 24% of r²SCAN+rVV10's value. RPBE, without dispersion, has the same sign as r²SCAN+rVV10."}, {"quantity": "energy for the atom to leave as its plain halide", "definition": "[the starting surface] → [the surface without its Sn atom and 4 F] + SnF₄", "eV": {"r²SCAN+rVV10": 5.96, "HSE06-D3(BJ)": 5.73, "rev-vdW-DF2": 4.69, "RPBE": 2.67, "ωB97M-V": 5.98}, "agreement": "The 4 methods with dispersion agree on the sign, and span 1.29 eV, or 22% of r²SCAN+rVV10's value. RPBE, without dispersion, has the same sign as r²SCAN+rVV10."}, {"quantity": "energy of the whole removal from this site", "definition": "[the starting surface] + HCOOH → [the surface without its Sn atom and 4 F] + SnF₃(HCOO) + HF", "eV": {"r²SCAN+rVV10": 5.72, "HSE06-D3(BJ)": 5.56, "rev-vdW-DF2": 4.51, "RPBE": 2.65, "ωB97M-V": 5.8}, "agreement": "The 4 methods with dispersion agree on the sign, and span 1.29 eV, or 23% of r²SCAN+rVV10's value. RPBE, without dispersion, has the same sign as r²SCAN+rVV10."}], "notes": ["In the search for the surface with 1 HCOO on its Sn atom and 1 F fewer, the learned potential met a form 1.48 eV below its own lowest, in which a ligand broke up or bonded to another atom than a metal's, and which DFT didn't calculate. That form was passed over, so the state may be metastable."], "states": {"about": "All of these are r²SCAN+rVV10's, unless a key names another method. An atom's number is its place in the cell, and a bonded neighbour is any atom within about 1.3 times the sum of the covalent radii. A slab's gap and edges are those of the whole thin slab at its k-points, surface states and underside included, so they aren't the material's own. Where a molecule has no bound empty level, its LUMO is a state of its box. The dipole is the whole cell's, and is positive where its positive end is on top. Numbers differ from state to state. Positions are those of the reacting atom, its ligands and their bonded neighbours, or of the atoms around a vacancy, with the vacuum along +z.", "each": [{"state": "the starting surface", "formula": "Sn₄₈O₈₄F₂₄", "bonded_neighbours_Å": {"Sn139": "F151 1.90, O109 2.09, O123 2.09, O131 2.09, O127 2.09, O121 2.09"}, "bonds_that_tie_it_to_the_surface_Å": {"Sn139": [2.09, 2.09, 2.09, 2.09, 2.09]}, "bader_charges_e": {"Sn139": 2.65}, "gap_eV": {"r²SCAN+rVV10": 2.17, "HSE06-D3(BJ)": 3.29}, "band_edges_from_the_vacuum_eV": {"r²SCAN+rVV10": {"highest_filled": -9.93, "lowest_empty": -7.76}, "HSE06-D3(BJ)": {"highest_filled": -10.93, "lowest_empty": -7.64}}, "dipole_e_Å": -0.01, "positions_Å": "O109 7.16 0.92 16.07; O121 9.24 0.74 18.04; O123 6.62 -1.09 18.04; O127 5.08 1.10 18.04; O131 7.70 2.94 18.04; Sn139 7.16 0.92 18.15; F151 7.16 0.92 20.05"}, {"state": "the surface with 1 HCOO on its Sn atom and 1 F fewer", "formula": "Sn₄₈CHO₈₆F₂₃", "other_starts_relaxed_by_dft_lie_higher_by_eV": [0.0, 0.04, 0.38], "bonded_neighbours_Å": {"Sn139": "O121 2.11, O123 2.11, O127 2.11, O131 2.11, O109 2.19, O156 2.22, O158 2.24, C157 2.58"}, "bonds_that_tie_it_to_the_surface_Å": {"Sn139": [2.11, 2.11, 2.11, 2.11, 2.19]}, "ligands'_bonds_to_metal_atoms_Å": ["HCOO: O156–Sn139 2.22, O158–Sn139 2.24"], "rise_from_its_starting_place_Å": 0.16, "bader_charges_e": {"Sn139": 2.58, "O156": -1.21, "O158": -1.21, "sum over the ligands": -0.59}, "gap_eV": {"r²SCAN+rVV10": 1.86, "HSE06-D3(BJ)": 2.89}, "band_edges_from_the_vacuum_eV": {"r²SCAN+rVV10": {"highest_filled": -8.86, "lowest_empty": -7.0}, "HSE06-D3(BJ)": {"highest_filled": -9.76, "lowest_empty": -6.86}}, "dipole_e_Å": 0.54, "positions_Å": "O109 7.16 0.92 16.11; O121 9.24 0.75 18.02; O123 6.61 -1.09 18.02; O127 5.08 1.10 18.02; O131 7.71 2.94 18.01; Sn139 7.16 0.92 18.31; O156 6.55 1.81 20.25; C157 7.17 0.92 20.89; O158 7.79 0.03 20.26; H159 7.16 0.92 21.98"}, {"state": "HCOOH", "formula": "CH₂O₂", "bonded_neighbours_Å": {"H1": "O2 0.97"}, "bader_charges_e": {"H1": 0.59, "O4": -1.21}}, {"state": "HF", "formula": "HF", "bonded_neighbours_Å": {"H1": "F2 0.92"}, "bader_charges_e": {"H1": 0.72, "F2": -0.72}}, {"state": "the surface without its Sn atom and 4 F", "formula": "Sn₄₇O₈₄F₂₀", "other_starts_relaxed_by_dft_lie_higher_by_eV": [0.21, 0.46], "bonded_neighbours_Å": {"O109": "Sn85 1.97, Sn90 1.98", "O121": "Sn135 1.94, Sn143 1.95", "O131": "Sn136 1.94, Sn143 1.95", "O123": "Sn139 1.95, Sn133 1.95", "O127": "Sn139 1.95, Sn134 1.95", "Sn139": "O123 1.95, O127 1.95, O110 2.01, O126 2.16, O129 2.16", "Sn143": "O131 1.95, O121 1.95, O111 2.01, O122 2.11, O132 2.11", "Sn133": "O123 1.95, O128 2.04, O117 2.05, O115 2.06, F144 2.09, F149 2.15"}, "gap_eV": {"r²SCAN+rVV10": 1.68, "HSE06-D3(BJ)": 2.74}, "dipole_e_Å": 1.01, "positions_Å": "O109 7.17 0.92 16.01; O121 9.44 0.78 18.42; O123 6.51 -1.29 18.44; O127 4.86 1.07 18.44; O131 7.81 3.11 18.42; Sn133 7.75 -2.73 18.02; Sn139 4.66 -0.83 18.03; Sn143 9.67 2.67 18.02"}, {"state": "SnF₃(HCOO)", "formula": "SnCHO₂F₃", "bonded_neighbours_Å": {"Sn1": "F2 1.89, F3 1.89, F4 1.89, O7 2.12, O5 2.20, C6 2.51"}, "bader_charges_e": {"Sn1": 2.66, "F2": -0.69, "F3": -0.69, "F4": -0.7, "O5": -1.19, "O7": -1.19}, "homo_lumo_gap_eV": {"r²SCAN+rVV10": 5.76, "HSE06-D3(BJ)": 7.02}, "positions_Å": "Sn1 9.77 8.24 7.83; F2 10.06 9.16 9.45; F3 10.74 6.63 7.61; F4 10.62 9.37 6.57; O5 8.03 7.17 8.67; C6 7.33 7.65 7.75; O7 7.87 8.42 6.89; H8 6.27 7.42 7.68"}, {"state": "SnF₄", "formula": "SnF₄", "bonded_neighbours_Å": {"Sn1": "F5 1.88, F4 1.88, F2 1.88, F3 1.88"}, "bader_charges_e": {"Sn1": 2.72, "F5": -0.68}}]}, "run_times": ["r²SCAN+rVV10 relaxation in our DFT code, with the learned potential PET-MAD choosing the steps, 10 runs (151 to 159 atoms): 72 to 257 s each on 16 vCPUs (AMD EPYC, Intel Xeon).", "r²SCAN+rVV10 single point in our DFT code, with a search for lower electronic states, 10 runs (151 to 159 atoms): 98 to 361 s each on 16 vCPUs (AMD EPYC, Intel Xeon, Intel Xeon 6975P-C).", "search for low forms with the learned potential PET-MAD and D3(BJ), 5 runs (151 to 159 atoms): 1,681 to 5,797 s each on 16 vCPUs (AMD EPYC, Intel Xeon).", "search for low forms with the learned potential PET-MAD and D3(BJ) (156 atoms): 2,001 s on 32 vCPUs (Intel Xeon).", "rev-vdW-DF2 single point in our DFT code, with a search for lower electronic states, 4 runs (151 to 159 atoms): 67 to 325 s each on 16 vCPUs (AMD EPYC, Intel Xeon).", "RPBE single point in our DFT code, with a search for lower electronic states, 4 runs (151 to 159 atoms): 55 to 153 s each on 16 vCPUs (AMD EPYC, Intel Xeon).", "HSE06-D3(BJ) single point in our DFT code, with a search for lower electronic states (156 atoms): 15 s on one H200.", "ωB97M-V single point in our DFT code, with a search for lower electronic states (156 atoms): 35 s on one H200.", "HSE06-D3(BJ) single point in our DFT code, with a search for lower electronic states, 3 runs (151 to 159 atoms): 687 to 964 s each on 16 vCPUs (AMD EPYC, Intel Xeon).", "ωB97M-V single point in our DFT code, with a search for lower electronic states, 3 runs (151 to 159 atoms): 1,204 to 1,850 s each on 16 vCPUs (AMD EPYC, Intel Xeon).", "search for a molecule's low forms with the learned potential OrbMol-v2, 4 runs (2 to 8 atoms): 11 to 22 s each on 8 vCPUs (AMD EPYC).", "r²SCAN+rVV10 relaxation of a molecule in our DFT code, with the learned potential OrbMol-v2 choosing the steps, 4 runs (2 to 8 atoms): 12 to 52 s each on 16 vCPUs (AMD EPYC, Intel Xeon).", "r²SCAN+rVV10 single point of a molecule in our DFT code, with a search for lower electronic states, 4 runs (2 to 8 atoms): 32 to 67 s each on 8 vCPUs (AMD EPYC).", "rev-vdW-DF2 single point of a molecule in our DFT code, with a search for lower electronic states, 4 runs (2 to 8 atoms): 18 to 53 s each on 8 vCPUs (AMD EPYC).", "RPBE single point of a molecule in our DFT code, with a search for lower electronic states, 4 runs (2 to 8 atoms): 9 to 28 s each on 8 vCPUs (AMD EPYC).", "HSE06-D3(BJ) single point of a molecule in our DFT code, with a search for lower electronic states, 2 runs (2 to 5 atoms): 19 to 28 s each on 8 vCPUs (AMD EPYC).", "ωB97M-V single point of a molecule in our DFT code, with a search for lower electronic states, 2 runs (2 to 5 atoms): 66 to 72 s each on 8 vCPUs (AMD EPYC).", "HSE06-D3(BJ) single point of a molecule in our DFT code, with a search for lower electronic states (8 atoms): 40 s on 16 vCPUs (AMD EPYC).", "ωB97M-V single point of a molecule in our DFT code, with a search for lower electronic states (8 atoms): 102 s on 16 vCPUs (AMD EPYC).", "HSE06-D3(BJ) single point of a molecule in our DFT code, with a search for lower electronic states (5 atoms): 10 s on one H200.", "ωB97M-V single point of a molecule in our DFT code, with a search for lower electronic states (5 atoms): 13 s on one H200."]}